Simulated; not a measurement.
{"formula": "Y(SeO3)F", "space_group": "P2_1/m", "property": "point defect", "of": {"defect": "F on O's site", "site": ["O", "2e", 0.0777, 0.25, 0.4796]}, "method": {"name": "DD-RSH-CAM supercell at one k-point, with the atoms held where r²SCAN left them after a search in PBEsol, and corrected for its size", "program": "VASP 6.6.1, with our DFT code for the band gap and the permittivities, and pydefect 0.10.1 for the correction", "known_error": "This sort of defect wasn't checked systematically, but donors' levels deeper than 0.1 eV were 0.4 eV from measured ones on average, and anion vacancies' 0.2 eV."}, "notes": ["Charges from +1 to −1 were calculated, in a supercell of 48 atoms whose images lie 9.6 Å apart. There, at one mean-value k-point, away from Γ, VASP relaxed twelve defect structures with PBEsol, and then, with r²SCAN, the best at each charge that the defect held. A relaxation stops, often at its first step in the second functional, once it is predicted to gain under 4 meV more in the first or 8 meV in the second, and that gain is counted. One that runs out of steps may have up to 50 meV left. The size correction (after Kumagai and Oba) uses a static permittivity of 4.9 to 10.1 by axis. Of two sites it is on the one that is lowest at a charge of +1, by 0.13 eV in PBEsol. Its other charges were started only there, and on another site its levels may differ.", "Only the nearest neighbours are listed, so longer bonds may be left out.", "In our tests on nine oxides of Zn, Cd or main-group metals, DD-RSH-CAM's gap was always wider than the measured one, by 0.7 eV on average. So this gap may be too wide, and levels may lie nearer one edge or both than is given.", "The remaining notes are on the crystal's structure and ground state.", "A real form can lie above another if it is made at high pressure or temperature. DFT can also misrank two forms, as r²SCAN puts rutile above anatase, and hcp Co above bcc.", "The gap in r²SCAN is typically 20 to 30% too narrow, by our tests."], "caution": "Some of these results are doubtful; see the notes after them.", "values": {"host_band_gap_eV": 7.67, "stable_charges": [1, 0, -1], "transition_levels": [{"charges": "+1/0", "above_valence_band_eV": 3.53, "below_conduction_band_eV": 4.14}, {"charges": "0/-1", "above_valence_band_eV": 4.73, "below_conduction_band_eV": 2.94}]}, "structure": {"cell": {"a": 4.387, "b": 7.013, "c": 6.562, "beta": 95.62}, "sites": [["Y", "2e", 0.0397, 0.25, 0.1326], ["Se", "2e", 0.8175, 0.25, 0.6486], ["O", "2e", 0.0777, 0.25, 0.4796], ["O", "4f", 0.0564, 0.574, 0.1806], ["F", "2e", 0.5392, 0.25, 0.1412]], "relaxed_in": "r²SCAN", "starting_structure": "a calculated one from the Materials Project"}, "ground_state": {"method": "r²SCAN", "program": "our DFT code", "energy_above_hull_meV_per_atom": 11, "magnetic_order": "none"}, "notes_on_the_results": {"notes": ["VASP then ran DD-RSH-CAM on three of the defect's structures and on the perfect cell, with the atoms held. Those are the states that were stable in r²SCAN or might become so, and the hybrid hasn't tested any other charge. The valence-band top is the perfect cell's highest level, moved by r²SCAN's step from its k-point to the true top, and the gap of 7.7 eV is DD-RSH-CAM's by our DFT code. DD-RSH-CAM's share of exact exchange falls from 100% at short range to 36% at long range, which is the inverse of the crystal's electronic permittivity, and is half way between at 0.4 Å.", "As the Fermi level rises through the gap, the defect's charge goes from +1 to 0, then −1. (+1/0) lies 3.53 eV above the valence-band top and 4.14 eV below the conduction-band bottom. (0/−1) lies 4.73 eV above the valence-band top and 2.94 eV below the conduction-band bottom.", "Counting from the valence-band top, the study from r²SCAN's energies, in HSE06's gap of 5.5 eV, has (+1/0) at 2.24 eV; (0/−1) at 3.25 eV. That puts (+1/0) 3.26 eV and (0/−1) 2.25 eV below HSE06's conduction-band bottom.", "At a charge of +1, it has 1 Se at 1.88 Å and 1 Y at 2.37 Å, where O had 1 Se at 1.67 Å and 1 Y at 2.27 Å. At a charge of 0, with one unpaired electron and 64% of the atoms' spin on one Se, it has 1 Y at 2.10 Å and 1 Se at 2.55 Å, where O had 1 Se at 1.67 Å and 1 Y at 2.27 Å, and lies 0.4 Å off the site. At a charge of −1, it has 1 Y at 2.08 Å, where O had 1 Se at 1.67 Å and 1 Y at 2.27 Å (of which 1 Se is now 3.29 Å away), and lies 1.2 Å off the site.", "At a charge of +1, DD-RSH-CAM leaves a force of 1.4 eV/Å, net of any in the perfect cell, on an atom, so that state might gain up to some tenths of an eV by relaxing.", "The remaining notes are on the crystal's structure and ground state.", "Another structure of this formula, one from the Materials Project in space group P2_1/c, lies 7 meV per atom below the crystal."]}, "run_times": {"this_property": ["Our DFT code, r²SCAN DFPT permittivity and Born charges with their ground state (12 atoms, 48 k-points, further k-points of its own for the field's response): 23 s on 4 vCPUs (Intel Xeon).", "Our DFT code, RPA@r²SCAN dielectric matrix at one q-point with its ground state (12 atoms, 2 k-points, 838 empty bands, 150 eV screening cutoff): 14 s on 16 vCPUs (Intel Xeon).", "Our DFT code, DD-RSH-CAM single point (12 atoms, 24 k-points): 31 s on 16 vCPUs (Intel Xeon).", "Our DFT code, DD-RSH-CAM's screened stand-in single point with band energies (12 atoms, 24 k-points, bands at 3 k-points): 68 s on 16 vCPUs (Intel Xeon).", "Our DFT code, r²SCAN single point (12 atoms, 48 k-points): 6 s on 4 vCPUs (Intel Xeon 6975P-C).", "Our DFT code, HSE06 single point with band energies (12 atoms, 24 k-points, bands at 3 k-points): 42 s on 16 vCPUs (Intel Xeon).", "Our DFT code, r²SCAN single point with band energies (12 atoms, 84 k-points, bands at 4 k-points): 10 s on 4 vCPUs (Intel Xeon 6975P-C).", "Our DFT code, r²SCAN DFPT Γ-point phonons, permittivity and Born charges with their ground state (12 atoms, 48 k-points, further k-points of its own for the field's response): 40 s on 4 vCPUs (AMD EPYC 9R45).", "pydefect, finite-size charge corrections, 13 runs: 2 to 3 s each on 4 vCPUs, summing to 27 s.", "Its runs, timed or not, include those on the perfect crystal, and the semilocal search for the defect's structures."]}}